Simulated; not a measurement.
{"formula": "Cu3SbSe4", "space_group": "I-42m", "property": "relaxed structure and ground state", "method": {"name": "r²SCAN-L", "program": "VASP 6.6.1", "in_general": "The crystal is relaxed with density functional theory in VASP, a plane-wave PAW code, using r²SCAN-L, a meta-GGA functional that takes the density's Laplacian in place of the orbitals' kinetic energy, with spin. DFT starts from a learned potential's guess (PET-MAD or PET-OMat) where that lies near the starting structure, and from the starting structure too where the guess goes far. A few collinear magnetic orders are tried wherever a moment survives, and the relaxation keeps the starting symmetry unless such an order lowers it. All this is at 0 K, for perfectly ordered crystals, without zero-point energy, spin–orbit coupling, a Hubbard U or long-range dispersion forces. VASP gives the energies, forces and stresses, and our own optimiser moves the atoms and the cell, with the stress corrected for the finite cutoff. With moments it converges badly in VASP at these settings. In our tests on 16 small magnets a tenth of its runs failed, and only four crystals had a result after four or more hours on 16 CPUs. Four elements that it doesn't take here converged in it to energies that seem too low by over 0.1 eV per atom, and a compound could do the same.", "caveats": ["In our tests this functional took one or more elements, which it isn't run on, to energies that seem too low by over 0.1 eV per atom. A compound could do the same."]}, "values": {"volume_Å3_per_atom": 23.04, "density_g_per_cm3": 5.66, "formation_energy_eV_per_atom": -0.203, "band_gap_eV": 0.0, "magnetic_order": "none"}, "structure": {"cell": {"a": 5.697, "c": 11.357}, "sites": [["Cu", "2a", 0, 0, 0], ["Cu", "4d", 0, 0.5, 0.25], ["Sb", "2b", 0, 0, 0.5], ["Se", "8i", 0.2327, 0.2327, 0.1341]], "relaxed_in": "r²SCAN-L", "starting_structure": "a measured one from the Crystallography Open Database", "before_relaxation": {"space_group": "I-42m", "cell": {"a": 5.661, "c": 11.28}, "sites": [["Cu", "2a", 0, 0, 0], ["Cu", "4d", 0, 0.5, 0.25], ["Sb", "2b", 0, 0, 0.5], ["Se", "8i", 0.2421, 0.2421, 0.1313]]}}, "measured": ["Measured at an unlisted temperature: a = 5.661 Å and c = 11.280 Å (Zeitschrift für Kristallographie 209, 685, 1994; COD 8104120). The relaxed volume is 2.0% larger. In the measured cell, the relaxed fractional coordinates put every atom within 0.09 Å of its measured place. One Sb atom's 4 nearest Se in the measured crystal lie at a mean of 2.54 Å, and in the relaxed one the same atoms lie at a mean of 2.64 Å. Either the calculation or the measurement may be at fault, since published coordinates are often much less sure than the cell."], "notes_on_the_results": {"notes": ["Relaxed Cu₃SbSe₄: space group I-42m, 8 atoms in the primitive cell, 23.04 Å³ per atom, 5.66 g/cm³", "Neighbours: Cu1 has 4 Se at 2.42 Å [CuSe₄ tetrahedron, angles 102 to 113°]. Cu2 has 4 Se at 2.41 Å [CuSe₄ tetrahedron, angles 107 to 114°]. Sb has 4 Se at 2.64 Å [SbSe₄ tetrahedron]. Se has 3 Cu (2 at 2.41 and 1 at 2.42 Å) and 1 Sb at 2.64 Å.", "Formation energy: −0.203 eV per atom, from fcc Cu (space group Fm-3m), rhombohedral Sb (space group R-3m) and trigonal Se (space group P3_121).", "Magnetism: no moments. No lower state came from starting with parallel spins.", "Band gap (r²SCAN-L): none, so it is a metal. The density of states at the Fermi level, averaged over about 0.1 eV, is 0.33 per eV per atom."]}, "run_times": {"this_calculation": ["VASP, r²SCAN-L single point, 4 runs (8 atoms): from 1.7 min (147 k-points, light settings) to 6.7 min (245 k-points) on 4 vCPUs, summing to 13 min.", "The learned potential PET-OMat, finite-difference Hessian to precondition DFT's relaxation (8 atoms): 7 s on 4 vCPUs (Intel Xeon).", "VASP, r²SCAN-L relaxation (8 atoms, 147 k-points, 3 steps): 4.2 min on 16 vCPUs (Intel Xeon).", "VASP, r²SCAN-L single point with band energies (8 atoms, 245 k-points, bands at 70 k-points): 2.5 min on 16 vCPUs (Intel Xeon).", "Together these used 2.6 vCPU-hours."]}}